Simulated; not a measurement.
{"formula": "CeZnSbN", "space_group": "P4/nmm", "property": "Bader charges", "method": {"name": "r²SCAN, with Bader's analysis of the density", "program": "our DFT code", "known_error": "In our tests on over 100 crystals, our DFT code's and VASP's mean charges of an element differed by 0.01 e in the median, and by about 0.3 e at most, in perchlorates, where our DFT code's match a calculation with all the electrons."}, "notes": ["A Bader charge is not an oxidation state: in a salt it's usually smaller, and in an alloy it also counts how the atoms share the space.", "Our own script averages the atoms' charges, and gives any maximum of the density on a bond between two like atoms of a non-metal or metalloid to those atoms.", "The values leave out spin–orbit coupling.", "The remaining notes are on the crystal's structure and ground state.", "With spin–orbit coupling a gap in r²SCAN is usually too narrow, so it needn't be nearer the real one than the gap without."], "caution": "The crystal's structure or ground state is in some doubt; see the notes after the results.", "structure": {"origin_choice": 2, "cell": {"a": 4.111, "c": 9.586}, "sites": [["Ce", "2c", 0.25, 0.25, 0.3901], ["Zn", "2a", 0.75, 0.25, 0], ["Sb", "2c", 0.25, 0.25, 0.8161], ["N", "2b", 0.75, 0.25, 0.5]], "relaxed_in": "r²SCAN", "starting_structure": "a calculated one, made by putting other elements into a structure from the Materials Project or the Crystallography Open Database and relaxing it with the learned potential PET-OMat"}, "values": {"mean_charges_e": {"Ce": 1.94, "Zn": 0.32, "Sb": -0.8, "N": -1.46}, "mean_basin_volumes_Å3": {"Ce": 18.8, "Zn": 15.7, "Sb": 32.9, "N": 13.5}}, "ground_state": {"method": "r²SCAN", "program": "our DFT code", "energy_above_hull_meV_per_atom": 0, "magnetic_order": "none"}, "notes_on_the_results": {"notes": ["The remaining notes are on the crystal's structure and ground state.", "In r²SCAN, a gap as narrow as this crystal's is often half the real one, or less.", "Spin–orbit coupling takes the ground state's density of states at the Fermi level from 0.00 to 0.55 per eV per atom."]}, "run_times": {"this_property": ["Our DFT code, r²SCAN single point with Bader charges (8 atoms, 256 k-points): 43 s on 4 vCPUs (Intel Xeon)."]}}